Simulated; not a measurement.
{"formula": "YRuRhSn", "space_group": "F-43m", "property": "orbital make-up of the electronic states", "method": {"name": "r²SCAN, with Löwdin's projections of the states", "program": "our DFT code", "known_error": "In our tests on 61 crystals, our DFT code and VASP agreed within 0.05 eV on a centre and 1 point on a share nine times in ten, but another choice of orbitals often changes a share by 10 to 60% of itself, and typically moves a centre by 0.1 eV, or by 0.3 for an early metal's d and 0.7 for a metal's p."}, "notes": ["Our DFT code projects the states on free atoms' orbitals, made orthogonal by Löwdin's method, and our own script averages over energy, so counts and shares are approximate.", "A shell's centre is the mean energy of the middle 80% of its filled states, over all its element's atoms, and its marks are the means around their 10% and 90% points. Its count includes its share of the bonds, so a formally empty shell has one too.", "Energies are from the Fermi level, and states are counted down to −12 eV, or −17 for Y 4d, Sn 5s and Sn 5p. A shell may have gaps between its marks, so its centre is a mean and needn't be a level. Weight in a distant band can pull a mark far out, and the centre too.", "Densities of states are of both spins, and are converged to about 5%, except beside narrow peaks and in dips. Those at the Fermi level are averaged over about 0.1 eV, so beside a steep edge they take in its tail.", "The rest of the states lies in shells that aren't named, such as most elements' outer s, or in no orbital, as between the atoms. Most metals' empty p shells aren't projected on, so their neighbours' counts and shares take in part of that weight.", "The d shell of Y is wide enough to take in part of the neighbours' states, so its weight in the filled states and at the Fermi level can be too high.", "These states are calculated without spin–orbit coupling, which would split Sn 5p."], "values": {"filled_shells": {"Y 4d": {"electrons_per_atom": 2.2, "centre_eV": -2.99, "lower_mark_eV": -6.5, "upper_mark_eV": -0.9}, "Ru 4d": {"electrons_per_atom": 7.6, "centre_eV": -2.07, "lower_mark_eV": -4.1, "upper_mark_eV": -1.0}, "Rh 4d": {"electrons_per_atom": 8.4, "centre_eV": -2.82, "lower_mark_eV": -4.3, "upper_mark_eV": -1.5}, "Sn 5s": {"electrons_per_atom": 1.2, "centre_eV": -8.51, "lower_mark_eV": -9.2, "upper_mark_eV": -4.2}, "Sn 5p": {"electrons_per_atom": 2.6, "centre_eV": -3.84, "lower_mark_eV": -5.2, "upper_mark_eV": -1.4}}, "states_at_the_fermi_level_per_eV_per_atom": 0.11, "mean_states_per_eV_per_atom_in_ranges_from_the_fermi_level": {"−1.5 to 0 eV": 0.65, "−0.3 to 0 eV": 0.06, "0 to 0.3 eV": 0.28, "0 to 1.5 eV": 0.59}, "shares_at_the_fermi_level_percent": {"Ru 4d": 43, "Rh 4d": 27, "Y 4d": 15, "Sn 5p": 11, "the rest": 3}, "states_at_the_fermi_level_per_eV_per_atom_of_its_element": {"Y 4d": 0.065, "Ru 4d": 0.19, "Rh 4d": 0.12, "Sn 5s": 0.001, "Sn 5p": 0.047}}, "structure": {"cell": {"a": 6.576}, "sites": [["Y", "4a", 0, 0, 0], ["Ru", "4c", 0.25, 0.25, 0.25], ["Rh", "4d", 0.75, 0.75, 0.75], ["Sn", "4b", 0.5, 0.5, 0.5]], "relaxed_in": "r²SCAN", "starting_structure": "a calculated one from the Alexandria database"}, "ground_state": {"method": "r²SCAN", "program": "our DFT code", "energy_above_hull_meV_per_atom": 76, "magnetic_order": "none"}, "notes_on_the_results": {"notes": ["Within 1.5 eV of the Fermi level the density of states, per eV and atom and averaged over about 0.1 eV, is highest (2.09) at the lower end of that range. Within 1.5 eV of the Fermi level it is lowest (0.052) at −0.15 eV."]}, "run_times": {"this_property": ["Our DFT code, r²SCAN single point with density of states (4 atoms, 9×9×9 k-mesh, 17×17×17 k-mesh for the density of states): 16 s on 4 vCPUs (AMD EPYC)."]}}